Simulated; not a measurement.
{"formula": "LaBiO2S", "space_group": "P3m1", "property": "infrared spectrum", "method": {"name": "r²SCAN, from the harmonic vibrations at Γ and the Born charges", "program": "dft", "known_error": "In our tests of r²SCAN on 200 measured infrared and Raman lines of 41 crystals, half of the frequencies were within 1.6% and nine in ten within 7%, soft ones worst, but no intensity was compared with a measurement."}, "notes": ["By symmetry, the optical modes are 4A1 + 4E, seen in both Raman and infrared spectra.", "Only a few kinds of bond are examined in naming a mode's motion, so it may also stretch others.", "The lines are at their harmonic, transverse frequencies. Stability away from Γ wasn't calculated. Intensities are areas, averaged over directions and for a mole of the formula as it's written. A relative one has the largest as 100. Brackets give the direction of the field that is absorbed. Only the main shares of the kinetic energy are given.", "r²SCAN can greatly overstate the polar distortion of a salt of Pb or Bi, and the frequencies and the static permittivity may then be well off.", "The values leave out spin–orbit coupling.", "The remaining notes are on the crystal's structure and ground state.", "Without spin–orbit coupling, the gap in r²SCAN of a compound of Pb, Bi or Po can be far wider than the real one, as it is in PbTe and Bi₂Te₃.", "With spin–orbit coupling a gap in r²SCAN is usually too narrow, so it needn't be nearer the real one than the gap without."], "caution": "Some of these results are doubtful; see the notes after them.", "structure": {"cell": {"a": 4.018, "c": 6.871}, "sites": [["La", "1a", 0, 0, 0], ["Bi", "1b", "1/3", "2/3", 0.4392], ["O", "1a", 0, 0, 0.3504], ["O", "1b", "1/3", "2/3", 0.1002], ["S", "1c", "2/3", "1/3", 0.7193]], "relaxed_in": "r²SCAN", "starting_structure": "a calculated one from the Open Quantum Materials Database"}, "values": {"infrared_active_lines": 8, "strongest_line_cm-1": 165, "its_intensity_km_per_mol": 1542, "total_intensity_km_per_mol": 5251, "highest_polar_longitudinal_frequency_cm-1": 506, "lines": [{"frequency_cm-1": 71, "symmetry": "E (⊥ c)", "relative_intensity": 13, "raman_active": true, "kinetic_energy": "Bi 48%, La 43%"}, {"frequency_cm-1": 156, "symmetry": "A1 (∥ c)", "relative_intensity": 43, "raman_active": true, "kinetic_energy": "S 39%, Bi 39%"}, {"frequency_cm-1": 165, "symmetry": "E (⊥ c)", "relative_intensity": 100, "raman_active": true, "kinetic_energy": "S 69%, La 20%"}, {"frequency_cm-1": 193, "symmetry": "A1 (∥ c)", "relative_intensity": 37, "raman_active": true, "kinetic_energy": "La 56%, S 30%"}, {"frequency_cm-1": 267, "symmetry": "E (⊥ c)", "relative_intensity": 85, "raman_active": true, "kinetic_energy": "O 81%, S 17%", "motion": "stretches Bi–O"}, {"frequency_cm-1": 345, "symmetry": "E (⊥ c)", "relative_intensity": 17, "raman_active": true, "kinetic_energy": "O 97%", "motion": "stretches La–O"}, {"frequency_cm-1": 370, "symmetry": "A1 (∥ c)", "relative_intensity": 11, "raman_active": true, "kinetic_energy": "O 91%", "motion": "stretches Bi–O"}, {"frequency_cm-1": 403, "symmetry": "A1 (∥ c)", "relative_intensity": 35, "raman_active": true, "kinetic_energy": "O 84%", "motion": "stretches La–O"}]}, "ground_state": {"method": "r²SCAN", "program": "dft", "energy_above_hull_meV_per_atom": 55, "magnetic_order": "none"}, "notes_on_the_results": {"notes": ["The second strongest line, at 267 cm⁻¹, is 85% as strong as the strongest, so a small error could make them change places.", "The Born charges, as means over directions and each element's atoms, are 4.30 for La, 4.94 for Bi, −3.19 for O and −2.86 for S."]}, "run_times": {"this_property": ["r²SCAN DFPT Γ-point phonons, permittivity and Born charges with their ground state (5 atoms, 144 k-points, further k-points of its own for the field's response): 45 s on 4 vCPUs (Intel Xeon)."]}}